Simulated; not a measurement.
{"formula": "RuMo2Se4", "space_group": "P1", "property": "spin–orbit splittings at the band edges", "method": {"name": "r²SCAN with spin–orbit coupling", "program": "dft", "known_error": "In our tests on 11 semiconductors with no atom heavier than tellurium, r²SCAN's split-off energies were typically 5% under the measured ones (in Carrier and Wei, arXiv:cond-mat/0403409), while its gaps are usually too narrow, and its spin splittings have had only one test against measurement (Sakano et al., arXiv:1205.3005)."}, "notes": ["The bands, and so the gap, were made self-consistent with spin–orbit coupling, with no atom moved.", "Coordinates of k are in the reciprocal axes of the conventional cell."], "caution": "Some of these results are doubtful; see the notes after them.", "structure": {"cell": {"a": 6.715, "b": 6.74, "c": 6.759, "alpha": 92.69, "beta": 92.99, "gamma": 94.24}, "sites": [["Ru", "1a", 0, 0, 0], ["Ru", "1a", 0.1327, 0.6846, 0.1714], ["Mo", "1a", 0.0915, 0.4758, 0.8183], ["Mo", "1a", 0.311, 0.8234, 0.86], ["Mo", "1a", 0.7847, 0.6461, 0.9538], ["Mo", "1a", 0.9621, 0.7852, 0.6476], ["Se", "1a", 0.1689, 0.1145, 0.6914], ["Se", "1a", 0.2805, 0.614, 0.5294], ["Se", "1a", 0.3225, 0.0128, 0.192], ["Se", "1a", 0.416, 0.505, 0.0337], ["Se", "1a", 0.6778, 0.9673, 0.7846], ["Se", "1a", 0.7574, 0.4507, 0.624], ["Se", "1a", 0.8283, 0.8508, 0.2804], ["Se", "1a", 0.9194, 0.3575, 0.1418]], "relaxed_in": "r²SCAN", "starting_structure": "a calculated one from the Alexandria database"}, "values": {"r²SCAN_gap_without_the_coupling_eV": 0.61, "r²SCAN_gap_with_the_coupling_eV": 0.55, "valence_top_at": "near k = (0.09, 0.12, 0.13)", "conduction_bottom_at": "near k = (0.04, 0.43, 0.47)", "valence_spin_splitting_meV": 49, "conduction_spin_splitting_meV": 12, "conduction_spin_splitting_coefficient_α_eV_Å": 0.16}, "measured": ["Measured on Mo4Ru2Se8 (Chevrel phase, R-3): band gap 1.3 eV."], "ground_state": {"method": "r²SCAN", "program": "dft", "energy_above_hull_meV_per_atom": 48, "magnetic_order": "none"}, "notes_on_the_results": {"notes": ["r²SCAN's gap with the coupling, 0.55 eV, is well under HSE06's with spin–orbit coupling, 1.04, which can make the spin splittings many times too large.", "Without the coupling, neither edge is a threefold level that lies clear of the other bands, so no split-off energy is given.", "Spins at the valence edge: the band's two branches lie 49 meV apart. The edge lies 0.200 Å⁻¹ from Γ, where time reversal makes them meet, and 48 meV higher than the band there. The mean of the two branches is higher at the edge too, and without the coupling the edge already lies 0.24 Å⁻¹ from Γ. So it has been moved by something besides the splitting, and no linear coefficient describes it. Close to Γ the band's branches part by 2αk, with α of 0.13 eV Å roughly along [2 −2 −3], 0.07 roughly along [3 0 2], and next to nothing at right angles to both, which doesn't count as the edge's.", "Spins at the conduction edge: the band's two branches lie 12 meV apart. The edge lies 0.078 Å⁻¹ from the zone-boundary point k = (0, 0.5, −0.5), where time reversal makes them meet, and 3.5 meV lower than the band there. Near that point they part by 2αk, with a linear coefficient α of 0.16 eV Å roughly along [3 2 −1], 0.09 roughly along [2 −3 0], and next to nothing at right angles to both. The edge's offset is partly in a direction with less splitting, and parts the levels only as 0.041 Å⁻¹ would at the largest α. The spins mix Rashba's pattern with a radial one. Their component along any one axis makes up at most 77% of their squared length, with each direction of k weighted by its splitting squared. Rashba's pattern makes up 72% of the spins' squared length, with the same weights.", "The remaining notes are on the crystal's structure and ground state.", "The crystal lies 48 meV per atom above another structure of this formula, one from the Materials Project in space group P-1.", "At its size, the gap in r²SCAN is typically 20 to 40% too narrow, by our tests, and can be under half the real one."]}, "run_times": {"this_property": ["r²SCAN+SOC single point with band energies (14 atoms, 48 k-points, with a search for the band edges over many further k-points): 4.0 min on 16 vCPUs (Intel Xeon)."]}}